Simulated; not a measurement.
{"formula": "CaHfSiO5", "space_group": "C2/c", "property": "lattice thermal conductivity", "of": {"temperature_K": 300}, "method": {"name": "harmonic phonons by finite displacements in r²SCAN", "program": "Our DFT code for the forces and phonopy 4.13 for the interpolation, with our own scripts for the force constants and sums", "known_error": "In our tests of r²SCAN, 11 of 136 crystals with a measured structure had an imaginary mode, and in 7 crystals whose lowest mode was at 20i to 73i cm⁻¹, VASP's lay within 9 cm⁻¹ of it."}, "notes": ["Wavevectors q are in the reciprocal axes of the conventional cell. After ≡ comes the shortest equivalent one.", "The values leave out spin–orbit coupling.", "The remaining notes are on the crystal's structure and ground state.", "The gap in r²SCAN is typically 20 to 30% too narrow, by our tests."], "structure": {"cell": {"a": 6.738, "b": 8.904, "c": 7.367, "beta": 113.47}, "sites": [["Ca", "4e", 0, 0.3342, 0.25], ["Hf", "4a", 0, 0, 0], ["Si", "4e", 0, 0.6795, 0.25], ["O", "4e", 0, 0.0867, 0.25], ["O", "8f", 0.1064, 0.2141, 0.6302], ["O", "8f", 0.1753, 0.4345, 0.907]], "relaxed_in": "r²SCAN", "starting_structure": "a calculated one from the Alexandria database"}, "values": {"conductivity_W_per_m_K": null}, "ground_state": {"method": "r²SCAN", "program": "our DFT code", "energy_above_hull_meV_per_atom": 7, "magnetic_order": "none"}, "notes_on_the_results": {"notes": ["No conductivity was calculated, since the Boltzmann equation needs every phonon to be real.", "There are imaginary modes at 4 of the 6 wavevectors that were calculated. The lowest calculated mode is 62i cm⁻¹ at the zone-boundary point q = (1, 0, 0) ≡ (0, 1, 0). It has 77% of its kinetic energy on Ca, 12% on Hf and 10% on O, and moves the atoms mostly along c. Ca moves furthest. So the crystal would distort at 0 K, unless zero-point motion prevents it. Heat can make such a structure stable, which harmonic phonons can't show."]}, "run_times": {"this_property": ["Our DFT code, r²SCAN single point, 31 runs (16 atoms, 4×4×4 k-mesh): 15 to 23 s each on 4 vCPUs (AMD EPYC), summing to 11 min.", "Our DFT code, r²SCAN single point, 92 runs (32 atoms, 32 k-points): 11 to 19 s each on 16 vCPUs (AMD EPYC), summing to 24 min.", "Our DFT code, r²SCAN DFPT permittivity and Born charges with their ground state (16 atoms, 48 k-points, further k-points of its own for the field's response): 16 s on 16 vCPUs (AMD EPYC).", "phonopy, phonon spectrum and thermal properties from given force constants (16 atoms): 14 s on 4 vCPUs (Intel Xeon).", "phonopy, phonon density of states from given force constants (16 atoms): 6 s on 4 vCPUs (Intel Xeon).", "Together these used 7.1 vCPU-hours."]}}